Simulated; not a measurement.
{"formula": "RbF", "space_group": "Fm-3m", "property": "surface energy and band edges", "of": {"face": "(1 1 0)", "termination": "half a plane of RbF, with RbF at 1.99 Å beneath it as cut"}, "method": {"name": "r²SCAN on a slab, with HSE06 for the band edges that are marked so", "program": "dft", "known_error": "In our tests on ten faces, ionisation energies were on average 0.4 eV off in HSE06 and 0.8 in r²SCAN, and up to 1.1 and 1.7 too low (MgO), and seven faces' affinities 0.3 and 0.4 eV off on average, and up to 0.9 and 1.2; the surface energy is untested."}, "notes": ["The band edges are the crystal's own, and leave out the face's states in the gap.", "The cut leaves half of one plane on each side, and a face that ends in a whole plane can have very different values.", "The cut breaks 17.8 Rb–F (2.82 Å) bonds per nm², for the two new faces together.", "The slab is bare and stoichiometric. A learned potential (PET-OMat) chose its cut and starting positions, from which r²SCAN relaxed it, with its middle held. A reconstruction may have been missed.", "The remaining notes are on the crystal's structure and ground state.", "The gap of a halide in r²SCAN is typically 25 to 35% too narrow, by our tests."], "caution": "Some of these results are doubtful; see the notes after them.", "values": {"surface_energy_J_per_m2": 0.31, "ionisation_energy_eV": 6.25, "electron_affinity_eV": -0.12, "ionisation_energy_hse06_eV": 7.27, "electron_affinity_hse06_eV": -0.37, "filled_surface_states_above_valence_top_eV": 0.31, "tensile_surface_stress_averaged_over_directions_N_per_m": 0.2, "outer_atoms_move_out_from_slab_middle_A": {"Rb": -0.1, "F": -0.17}}, "structure": {"cell": {"a": 5.635}, "sites": [["Rb", "4a", 0, 0, 0], ["F", "4b", 0.5, 0.5, 0.5]], "relaxed_in": "r²SCAN", "starting_structure": "a measured one from the Crystallography Open Database", "slab": {"atoms": 44, "thickness_A": 21.9, "surface_cell": {"a": 5.63, "b": 7.97, "gamma": 90.0}}}, "ground_state": {"method": "r²SCAN", "program": "dft", "energy_above_hull_meV_per_atom": 0, "magnetic_order": "none"}, "notes_on_the_results": {"notes": ["The slab's lowest empty level lies 0.5 eV below the crystal's conduction band. It isn't counted as a state of the face, since it is bound by under 0.7 eV, if at all, and so probably spreads into the vacuum.", "The gap is wider than any in our tests, so the band edges may be off by more than in those.", "Another cut of this face gives 0.39 J/m²."]}, "run_times": {"this_property": ["The learned potential PET-OMat, first guess at the structure, which DFT may not use (2 atoms): 7 s on 4 vCPUs (Intel Xeon).", "The learned potential PET-OMat, screening and relaxations of candidate slabs, 3 runs (at most 128 atoms): from 25 s (1 face) to 43 s (7 faces) on 16 vCPUs (AMD EPYC), summing to 1.7 min.", "r²SCAN relaxation in a fixed cell, 3 runs (cell with vacuum): from 10 s (12 atoms, 25 k-points, 3 steps) to 13 s (16 atoms, 15 k-points, 4 steps) on 4 vCPUs (AMD EPYC), summing to 35 s.", "r²SCAN relaxation in a fixed cell, 7 runs (cell with vacuum): from 12 s (32 atoms, 9 k-points, 3 steps) to 35 s (64 atoms, 6 k-points, 4 steps) on 16 vCPUs (AMD EPYC), summing to 2.4 min.", "r²SCAN single point, 16 runs: from 5 s (2 atoms, 324 k-points) to 36 s (24 atoms, 16 k-points, cell with vacuum) on 4 vCPUs (AMD EPYC), summing to 4.5 min.", "r²SCAN single point, 4 runs (cell with vacuum): from 11 s (32 atoms, 16 k-points) to 38 s (64 atoms, 8 k-points) on 16 vCPUs (AMD EPYC), summing to 99 s.", "r²SCAN single point with band energies, 5 runs (cell with vacuum): from 10 s (16 atoms, 36 k-points, bands at 23 k-points) to 66 s (64 atoms, 8 k-points, bands at 18 k-points) on 16 vCPUs (AMD EPYC), summing to 2.7 min.", "r²SCAN single point with band energies, 2 runs (2 atoms, bands at 1 k-point): 3 s (6×6×6 k-mesh) and 4 s (5×5×5 k-mesh) on 4 vCPUs (AMD EPYC).", "HSE06 single point with band energies (2 atoms, 5×5×5 k-mesh, bands at 1 k-point): 5 s on 16 vCPUs (AMD EPYC).", "HSE06 single point, 5 runs (cell with vacuum): from 14 s (12 atoms, 16 k-points) to 51 s (48 atoms, 3 k-points) on 16 vCPUs (AMD EPYC), summing to 2.8 min.", "Together these used 3.4 vCPU-hours.", "These runs were for 5 cuts of its faces together."]}}